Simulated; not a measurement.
{"formula": "Ba2Sr2Bi2Se", "space_group": "I4/mmm", "property": "band gap under pressure", "method": {"name": "r²SCAN+rVV10, from cells of slightly less and more volume with the shape and atoms relaxed, at 0 K", "program": "dft", "known_error": "In our tests of r²SCAN on nine mostly stiff crystals without moments, the gap's dE/d ln V was on average 1.0 eV from the measured one and its dE/dP 7 meV per GPa, though a soft crystal's error per GPa can be many times that."}, "notes": ["The remaining notes are on the crystal's structure and ground state.", "The ground state's two gaps alone don't show whether spin–orbit coupling has inverted the bands.", "Without spin–orbit coupling, the gap in r²SCAN+rVV10 of a compound of Pb, Bi or Po can be far wider than the real one, as it is in PbTe and Bi₂Te₃.", "With spin–orbit coupling a gap in r²SCAN+rVV10 is usually too narrow, unless the bands are inverted, so it needn't be nearer the real one than the gap without."], "caution": "Some of these results are doubtful; see the notes after them.", "values": {"gap_slope_with_pressure_meV_per_GPa": -42.0, "gap_slope_with_log_volume_eV": 1.32, "least_direct_gap_slope_with_log_volume_eV": null, "hydrostatic_bulk_modulus_GPa": 31.3}, "structure": {"cell": {"a": 5.645, "c": 18.354}, "sites": [["Ba", "4e", 0, 0, 0.178], ["Sr", "4c", 0, 0.5, 0], ["Bi", "4e", 0, 0, 0.3706], ["Se", "2a", 0, 0, 0]], "relaxed_in": "r²SCAN+rVV10", "starting_structure": "a calculated one from the Alexandria database"}, "ground_state": {"method": "r²SCAN+rVV10", "program": "dft", "energy_above_hull_meV_per_atom": 89, "band_gap_eV": 0.78, "band_gap_with_spin_orbit_eV": 0.39, "magnetic_order": "none"}, "notes_on_the_results": {"notes": ["With 2% less and more volume (steps of 0.02 in ln V), and the shape and atoms relaxed, the pressure changes by +0.65 and −0.60 GPa, which is a bulk modulus of 31.3 GPa. Each 1% of volume changes a by 0.33% and c by 0.33%.", "The r²SCAN+rVV10 gap changes by −27 meV when squeezed and by +26 meV when stretched, so dE/d ln V is 1.32 eV and dE/dP is −42.0 meV per GPa.", "The least direct gap changes by +18 meV when squeezed and by −51 meV when stretched. Those make no single slope. The squeezed side alone gives a dE/d ln V of −0.89 eV and the stretched side −2.53, and neither counts as a result.", "Spin–orbit coupling more than halves the gap in r²SCAN+rVV10, so these values, which leave it out, may be far off."]}, "run_times": {"this_property": ["r²SCAN+rVV10 relaxation in a fixed cell, 5 runs (7 atoms, 147 k-points): from 6 s (1 step) to 10 s (2 steps) on 16 vCPUs (AMD EPYC), summing to 40 s.", "r²SCAN+rVV10 single point with band energies, 3 runs (7 atoms, bands at 33 k-points): from 12 s (100 k-points) to 13 s (72 k-points) on 4 vCPUs (AMD EPYC), summing to 37 s.", "Together these used 13 vCPU-minutes."]}}